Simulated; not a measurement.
{"formula": "(NF4)(BF4)", "space_group": "Pbcm", "property": "effective masses", "method": {"name": "r²SCAN+rVV10 without spin–orbit coupling or phonons, as the bare bands' conductivity masses, averaged over each edge's carriers at 300 K", "program": "The DFT code and BoltzTraP2 26.3.1"}, "notes": ["A carrier's mass is the harmonic mean over directions.", "The distance to the next band is the least at one k-point, among the states within 0.1 eV of the edge.", "A density-of-states mass gives the effective density of states at 300 K, and can lie under the conductivity mass where a band isn't parabolic.", "Values are capped at 50 mₑ. A heavier mass is only rough, and the interpolation's noise can make it far too light.", "Coordinates of k are in the reciprocal axes of the conventional cell.", "The remaining notes are on the crystal's structure and ground state.", "In a crystal of molecules, the gap in r²SCAN+rVV10 was typically 35 to 45% narrower than by G₀W₀ in our tests."], "structure": {"cell": {"a": 4.956, "b": 9.836, "c": 9.531}, "sites": [["B", "4d", 0.0982, 0.0126, 0.25], ["N", "4c", 0.4727, 0.25, 0], ["F", "4d", 0.1841, 0.5052, 0.25], ["F", "4d", 0.1738, 0.1507, 0.25], ["F", "8e", 0.1997, 0.5507, 0.6296], ["F", "8e", 0.3193, 0.1588, 0.5612], ["F", "8e", 0.3738, 0.6896, 0.0939]], "relaxed_in": "r²SCAN+rVV10", "starting_structure": "a calculated one from the Materials Project"}, "values": {"electron_mass_mₑ": 4.1, "electron_masses_by_direction_mₑ": {"along c": 2.8, "along b": 3.9, "along a": 9.0}, "electron_density_of_states_mass_mₑ": 3.8, "effective_density_of_conduction_states_at_300_K_per_cm3": 1.9e+20, "conduction_bottom_at": "Γ", "distance_to_the_next_conduction_band_eV": 0.03, "hole_mass_mₑ": 42, "hole_masses_by_direction_mₑ": {"along c": 27, "along a": 31, "along b": "over 50"}, "hole_density_of_states_mass_mₑ": 28, "effective_density_of_valence_states_at_300_K_per_cm3": 3.7e+21, "valence_top_at": "zone-boundary point k = (0.5, 0, 0)", "distance_to_the_next_valence_band_eV": 0.0}, "ground_state": {"method": "r²SCAN+rVV10", "program": "dft", "energy_above_hull_meV_per_atom": 0, "magnetic_order": "none"}, "notes_on_the_results": {"notes": ["Holes, whose edge lies at the zone-boundary point k = (0.5, 0, 0): 27.3 mₑ along c, 30.6 along a and 470 along b, with a harmonic mean of 42.0. Their density-of-states mass, with all bands and valleys, is 27.7 mₑ. At the edge's own wavevector, the next band lies 0.01 eV lower. Among the states within 0.1 eV of the edge, that vertical distance falls to zero."], "on_the_method": {"known_error": "We have no test on crystals of molecules or on bands as narrow as its electrons' and holes', whose masses depend strongly on the functional, and whose real carriers often hop as small polarons."}}, "run_times": {"this_property": ["r²SCAN+rVV10 single point with band energies, 5 runs (40 atoms, 24 k-points): from 22 s (bands at 28 k-points) to 98 s (bands at 320 k-points) on 16 vCPUs (Intel Xeon), summing to 4.0 min.", "r²SCAN+rVV10 single point with band energies (40 atoms, 24 k-points, bands at 1 k-point): 31 s on 4 vCPUs (Intel Xeon).", "BoltzTraP2, band interpolation and Boltzmann transport (40 atoms, 16 bands, 256 irreducible k-points): 5 s on 4 vCPUs (AMD EPYC).", "Together these used 66 vCPU-minutes."]}}